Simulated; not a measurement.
{"formula": "Ba7SrTi8O24", "space_group": "I4mm", "property": "core-level binding energy in X-ray photoemission", "of": {"line": "Ba 3d5/2"}, "method": {"name": "HSE06 without the valence electrons' spin–orbit coupling, with a core electron taken out of one atom in a supercell of 80 atoms, and the valence electrons relaxed (ΔSCF)", "program": "dft", "known_error": "In our tests without moments, this calculation in HSE06 put 15 measured lines of elements past Ti too low by 0.4 to 2.8 eV, and in our runs it put the 3d lines of Ba and Cs about 5 eV below estimates that add r²SCAN's shift to the metal's measured line, so only differences between one element's crystals should be set against measurements."}, "notes": ["The hole leaves the supercell charged. The DFT code adds 0.37 eV for its periodic images, with the electrons' permittivity of 5.0 to 5.7 that it gives in r²SCAN.", "Counted from the valence band's top, an energy tells as much of that top as of the atom's charge, and a spectrum that is counted from the Fermi level would lie higher.", "The sites of Ba are numbered as the structure lists them, and a value without a site is the mean over its atoms.", "The energies are the calculation's own, with no measured line to set their scale. In the supercell, the DFT code's search for a lower state of the electrons was off. Satellites, vibrations and surfaces are left out.", "The remaining notes are on the crystal's structure and ground state.", "The gap in r²SCAN is typically 20 to 30% too narrow, by our tests."], "values": {"binding_energy_from_the_valence_band_top_eV": 772.56, "binding_energy_from_the_valence_band_top_by_site_eV": {"Ba1": 772.54, "Ba2": 772.63, "Ba3": 772.55, "Ba4": 772.48, "Ba5": 772.61}, "counted_from": "the valence band's top"}, "structure": {"cell": {"a": 7.928, "c": 16.353}, "sites": [["Ba", "2a", 0, 0, 0], ["Ba", "2a", 0, 0, 0.2486], ["Ba", "2a", 0, 0, 0.4981], ["Ba", "4b", 0, 0.5, 0.2488], ["Ba", "4b", 0, 0.5, 0.499], ["Sr", "2a", 0, 0, 0.7528], ["Ti", "8c", 0.2482, 0.2482, 0.6292], ["Ti", "8c", 0.2489, 0.2489, 0.8774], ["O", "8c", 0.2455, 0.2455, 0.7406], ["O", "8c", 0.2494, 0.2494, 0.9894], ["O", "8d", 0.2466, 0, 0.8671], ["O", "8d", 0.2481, 0, 0.6189], ["O", "8d", 0.251, 0, 0.1201], ["O", "8d", 0.2511, 0, 0.3679]], "relaxed_in": "r²SCAN", "starting_structure": "an ordered model of a disordered alloy, made by putting other elements into a structure from the Materials Project or the Crystallography Open Database and relaxing it with the learned potential PET-OMat"}, "ground_state": {"method": "r²SCAN", "program": "dft", "energy_above_hull_meV_per_atom": 4, "magnetic_order": "none"}, "notes_on_the_results": {"notes": ["The same calculation in plain r²SCAN gives a mean of 776.20 eV. Part of that difference is the core's own, and alike in all of the element's crystals."]}, "run_times": {"this_property": ["HSE06 single point (40 atoms, 12 k-points): 63 s on 16 vCPUs (AMD EPYC).", "r²SCAN DFPT permittivity and Born charges with their ground state (40 atoms, 36 k-points, further k-points of its own for the field's response): 67 s on 16 vCPUs (AMD EPYC).", "pydefect, image-charge correction: 2 s on 4 vCPUs (AMD EPYC).", "HSE06 ΔSCF core-level binding energy from a ground state and a spin-polarised core-hole run, 5 runs (80 atoms, 6 k-points): 25 to 35 min each on 32 vCPUs (AMD EPYC), summing to 2.4 h.", "r²SCAN single point (40 atoms, 12 k-points): 39 s on 4 vCPUs (AMD EPYC).", "r²SCAN ΔSCF core-level binding energy from a ground state and a spin-polarised core-hole run, 5 runs (80 atoms, 6 k-points): 2.1 to 2.4 min each on 16 vCPUs (AMD EPYC), summing to 11 min.", "Together these used 80 vCPU-hours."]}}